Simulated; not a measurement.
{"formula": "CaPd3Si2", "space_group": "C2/m", "property": "electric field gradients and quadrupole couplings", "method": {"name": "r²SCAN", "program": "our DFT code", "known_error": "In our tests on 74 crystals, 83 quadrupole couplings of various elements lay typically 10% from the measured ones, and within 25% four times in five, though small ones can be far off."}, "notes": ["The gradients are for atoms at rest. Vzz is the tensor's principal value of largest size. A coupling is the size of eQVzz/h, for the isotope's tabulated quadrupole moment Q (Stone, IAEA, INDC(NDS)-0833, 2021). A site's number counts its element's sites in the structure's order."], "caution": "Some of these results are doubtful; see the notes after them.", "structure": {"cell": {"a": 16.174, "b": 3.974, "c": 9.887, "beta": 107.96}, "sites": [["Ca", "2a", 0, 0, 0], ["Ca", "4i", 0.1568, 0, 0.6969], ["Pd", "2d", 0, 0.5, 0.5], ["Pd", "4i", 0.039, 0, 0.3273], ["Pd", "4i", 0.219, 0, 0.3944], ["Pd", "4i", 0.3223, 0, 0.0387], ["Pd", "4i", 0.3752, 0, 0.799], ["Si", "4i", 0.198, 0, 0.1299], ["Si", "4i", 0.3629, 0, 0.5528], ["Si", "4i", 0.4633, 0, 0.2241]], "relaxed_in": "r²SCAN", "starting_structure": "a calculated one from the Alexandria database"}, "values": {"sites": {"Ca1": {"Vzz_1e21_V_per_m2": -2.64, "asymmetry": 0.28, "Vzz_axis": "at 47° to its shortest bond (to Si)", "isotope": "43Ca", "quadrupole_coupling_size_MHz": 2.6, "highest_NQR_line_MHz": 0.554}, "Ca2": {"Vzz_1e21_V_per_m2": 1.1, "asymmetry": 0.92, "Vzz_axis": "at 81° to its shortest bond (to Si)", "isotope": "43Ca", "quadrupole_coupling_size_MHz": 1.08, "highest_NQR_line_MHz": 0.211}, "Pd1": {"Vzz_1e21_V_per_m2": null}, "Pd2": {"Vzz_1e21_V_per_m2": -3.33, "asymmetry": 0.62, "isotope": "105Pd", "quadrupole_coupling_size_MHz": 53.2, "highest_NQR_line_MHz": 15.0}, "Pd3": {"Vzz_1e21_V_per_m2": -3.19, "asymmetry": 0.76, "isotope": "105Pd", "quadrupole_coupling_size_MHz": 51.0, "highest_NQR_line_MHz": 14.0}, "Pd4": {"Vzz_1e21_V_per_m2": -5.55, "asymmetry": 0.48, "isotope": "105Pd", "quadrupole_coupling_size_MHz": 88.5, "highest_NQR_line_MHz": 25.5}, "Pd5": {"Vzz_1e21_V_per_m2": -4.69, "asymmetry": 0.23, "isotope": "105Pd", "quadrupole_coupling_size_MHz": 74.9, "highest_NQR_line_MHz": 22.2}, "Si1": {"Vzz_1e21_V_per_m2": 1.48, "asymmetry": 0.82}, "Si2": {"Vzz_1e21_V_per_m2": 0.92, "asymmetry": 0.33}, "Si3": {"Vzz_1e21_V_per_m2": 2.38, "asymmetry": 0.9}}}, "ground_state": {"method": "r²SCAN", "program": "our DFT code", "energy_above_hull_meV_per_atom": 25, "magnetic_order": "none"}, "notes_on_the_results": {"notes": ["In 10²¹ V/m², Vzz comes out as −0.81 (asymmetry 0.17) at Pd1. That isn't given as a value, since it changes much with the k-points.", "The gradient at Pd2, Pd3, Pd4 and Pd5 is what is left of large parts that cancel. In our repeats of gradients over 0.3 × 10²¹ V/m² that passed our other checks, our DFT code's and VASP's sizes differed by over a quarter at 3 of 36 sites of Pd and 12 of 55 of Pt.", "At Pd2, Pd3, Pd4, Pd5, Si1, Si2 and Si3, a coarser mesh of k-points may change the gradient by up to a quarter, or by 0.04 × 10²¹ V/m² where it is small.", "Where the asymmetry is near 1, Vzz's sign and axis say little.", "The remaining notes are on the crystal's structure and ground state.", "The crystal lies 25 meV per atom above another structure of this formula, one built by analogy with a form of NaPd₃Si₂, in space group Imm2."]}, "run_times": {"this_property": ["Our DFT code, r²SCAN single point with electric field gradients, 2 runs (18 atoms): 33 s (756 k-points) and 33 s (375 k-points) on 16 vCPUs."]}}